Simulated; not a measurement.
{"formula": "Sc4AuIn3", "space_group": "P4/mmm", "property": "Mössbauer parameters", "of": {"nucleus": "197Au"}, "method": {"name": "r²SCAN", "program": "dft", "known_error": "Those of linear gold(I) were 11 to 38% too small, and those of square-planar gold(III) up to 1.9 mm/s off, most of all where the measured one is near zero. These runs use the DFT code's usual PAW data, as the ground state did."}, "notes": ["The hyperfine field rests on the calculated magnetic order, leaves out its orbital and dipolar parts, which can be as large, and isn't given as a value. It has hardly been tested at this nucleus, and may be several times off.", "Spin–orbit coupling is left out, which can move the gradients at and beside Au and In. In our tests it moved some heavy elements' by next to nothing, and Bi's in Bi₂Se₃ by over half.", "The gradients are those of the magnetic state, whose order, uneven filling of the orbitals or slight distortion can give a site a gradient or an asymmetry that the structure's symmetry forbids.", "The line was fitted to shifts from −1.47 to +2.45 mm/s, so one outside that range may be further off."], "caution": "The crystal's structure or ground state is in some doubt; see the notes after the results.", "values": {"sites": {"Au": {"isomer_shift_mm_per_s": null, "quadrupole_splitting_mm_per_s": 0.8, "Vzz_1e21_V_per_m2": 7.56, "asymmetry": 0, "Vzz_axis": "along c", "contact_hyperfine_field_T": null}}}, "structure": {"cell": {"a": 3.279, "c": 16.118}, "sites": [["Sc", "2g", 0, 0, 0.1091], ["Sc", "2g", 0, 0, 0.3694], ["Au", "1c", 0.5, 0.5, 0], ["In", "1d", 0.5, 0.5, 0.5], ["In", "2h", 0.5, 0.5, 0.2391]], "relaxed_in": "r²SCAN", "starting_structure": "a calculated one from the Alexandria database"}, "ground_state": {"method": "r²SCAN", "program": "dft", "energy_above_hull_meV_per_atom": 27, "magnetic_order": "antiferromagnetic", "kind_of_order_is_decided_in_this_method": false}, "notes_on_the_results": {"notes": ["The parameters are for atoms at rest. Velocities are for the γ ray of 77.3 keV. The splitting has the sign of eQVzz, for the ground level's tabulated quadrupole moment Q of +547 mb (Stone, IAEA, INDC(NDS)-0833, 2021).", "At Au the isomer shift comes out as +5.88 mm/s.", "At Au the calculation gives a contact hyperfine field of zero.", "By Löwdin's projections in the DFT code, Au's d orbitals hold 9.60 electrons, and dxy + dx²−y² − (dxz + dyz)/2 − dz² is +0.01, with z along the axis of Vzz. These counts move charge from anions to cations, so they compare only between sites with like neighbours, and to about 0.03 electron. A positive imbalance makes Vzz more positive, but uneven p orbitals, which aren't counted, often outweigh it.", "The isomer shift is against a source in Pt, from the density at the nucleus by a straight line that is fitted to the measured shifts of 12 sites. It misses those by nearly a fifth of their range, so the shift isn't given as a value.", "The remaining notes are on the crystal's structure and ground state.", "The magnetic order is undecided, since the lowest states are too close to rank with confidence. DFT often gives a metal weak moments that the real one lacks, so this one's may not be real."]}, "run_times": {"this_property": ["r²SCAN single point with electric field gradients (8 atoms, 2,352 k-points, spin-polarised): 2.5 min on 16 vCPUs (Intel Xeon).", "r²SCAN single point with electric field gradients on a coarser k-mesh as a check (8 atoms, 1,176 k-points, spin-polarised): 2.4 min on 4 vCPUs (Intel Xeon).", "r²SCAN single point (8 atoms, 484 k-points, spin-polarised): 1.9 min on 4 vCPUs (AMD EPYC).", "Together these used 58 vCPU-minutes."]}}